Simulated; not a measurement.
{"formula": "V8Cr2Co", "space_group": "C2/m", "property": "Bader charges", "method": {"name": "r²SCAN, with Bader's analysis of the density", "program": "our DFT code", "known_error": "In our tests on over 100 crystals, our DFT code's and VASP's mean charges of an element differed by 0.01 e in the median, and by about 0.3 e at most, in perchlorates, where our DFT code's match a calculation with all the electrons."}, "notes": ["Sites are numbered by element in the order of the structure's list, and are given only where an element's atoms differ by 0.05 e or more.", "A Bader charge is not an oxidation state: in a salt it's usually smaller, and in an alloy it also counts how the atoms share the space.", "Our own script averages the atoms' charges, and gives any maximum of the density on a bond between two like atoms of a non-metal or metalloid to those atoms.", "Electrons between the atoms, as in an electride, count as an atom's unless the density has a maximum there.", "The remaining notes are on the crystal's structure and ground state.", "r²SCAN puts the magnetic metals Cr, Fe and Co too low in energy beside many of their compounds, so one that has been made can seem unstable, most of all where that element is among its competing phases."], "values": {"mean_charges_e": {"V": 0.32, "Cr": -0.56, "Co": -1.42}, "charges_of_unlike_sites_e": {"V1": 0.38, "V2": 0.26, "V3": 0.46, "V4": 0.18}, "mean_basin_volumes_Å3": {"V": 11.7, "Cr": 13.7, "Co": 15.9}}, "structure": {"cell": {"a": 12.147, "b": 4.099, "c": 6.414, "beta": 120.81}, "sites": [["V", "4i", 0.0954, 0, 0.455], ["V", "4i", 0.181, 0, 0.9164], ["V", "4i", 0.362, 0, 0.8106], ["V", "4i", 0.4516, 0, 0.2733], ["Cr", "4i", 0.2734, 0, 0.363], ["Co", "2a", 0, 0, 0]], "relaxed_in": "r²SCAN", "starting_structure": "a calculated one from the Alexandria database"}, "ground_state": {"method": "r²SCAN", "program": "our DFT code", "energy_above_hull_meV_per_atom": 21, "magnetic_order": "none"}, "run_times": {"this_property": ["Our DFT code, r²SCAN single point with Bader charges (11 atoms, 640 k-points): 27 s on 16 vCPUs (AMD EPYC)."]}}